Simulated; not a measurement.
{"material": "amorphous Y₀.₈Sc₀.₂O₀.₉₁N₀.₃₉ on 4H-SiC", "family": "amorphous insulators on GaN and silicon carbide", "design": {"channel": "4H-SiC", "host": "Y", "guest": "Sc", "share": 0.2, "nitrogen": 0.3}, "what": "one periodic stack of amorphous Y₀.₈Sc₀.₂O₀.₉₁N₀.₃₉ and 4H-SiC(0001), with two interfaces", "formula": "Sc8Y33C120H24N19O45Si120", "method": "Quenched from the melt with the learned potential PET-MAD, and partly relaxed in r²SCAN with the channel's inner planes held. The barriers use this stack's line-up, HSE06 edges for the channel, and dielectric-dependent PBE0 edges for the vibrating glass. The channel is two mirrored halves, whose backs are capped with hydrogen and face each other across a gap.", "check_against_measurements": {"summary": "Barriers for holes were compared with 18 photoemission values from three groups, mostly of simple oxides on GaN. A change of insulator within one group's values was 0.63 eV off, against 1.03 eV for predicting no change, but among the metal oxides alone it was hardly better than predicting no change. Barriers for electrons failed the same check (1.6 eV off, no better than no change), and oxynitrides, the interface's own dipole and the other properties are unchecked.", "properties": {"barrier for holes": {"bar": "missed, with an error in a change of 0.63 eV, where 0.5 was allowed and predicting no change gives 1.03", "least_change_taken_as_resolved": "0.65 eV"}}, "failed": {"barrier for electrons": "an error in a change of 1.63 eV, against a bar of 0.50 and 1.60 for predicting no change"}}, "known_limit": "Against 12 measured cases on GaN and SiC, ten of this method's conduction edges were within about 0.8 eV, as often high as low. MgO's was about 3 eV too low, and that of an oxide of Al and Ti 1.5 eV too high. So a change in the barrier for electrons between insulators was no better than predicting none.", "caveats": ["By our own rule, a cell is partly crystallised if its cations' strongest Bragg peak is over half a perfect crystal's. Glassy ones have 0.15 to 0.4 of it, and some lie between.", "The hybrid's gaps of these glasses can miss those of real films by about 2 eV either way. Silica's is 9.9 eV against a measured 8.9 (Afanas'ev and Stesmans, 2000), and MgO's barriers on GaN are 2.3 eV for holes and 0.1 for electrons, against a measured 1.2 and 2.8 (Supardan and colleagues, 2019)."], "quench_ps": 13.8, "partly_crystallised": false, "strongest_bragg_peak_of_the_cations": 0.261, "barriers_ev": {"electrons": -0.805, "holes": 1.236}, "r2scan_gap_at_one_k_point_ev": 0.217, "largest_force_left_ev_angstrom": 0.331, "structure_from_learned_potential": {"lattice_angstrom": [[9.228, 5.328, 0.0], [-9.228, 5.328, 0.0], [0.0, 0.0, 47.322]], "sites_fractional": [["Si", 0.9994, 0.4997, 0.5782], ["Si", 0.1756, 0.8341, 0.5802], ["Si", 0.9981, 0.0047, 0.5799], ["Si", 0.1669, 0.3347, 0.5774], ["Si", 0.328, 0.6571, 0.5789], ["Si", 0.3372, 0.1673, 0.5789], ["Si", 0.4994, 0.4979, 0.5797], ["Si", 0.6678, 0.8348, 0.5807], ["Si", 0.5047, 0.0048, 0.5789], ["Si", 0.6686, 0.3369, 0.5803], ["Si", 0.8343, 0.6695, 0.5816], ["Si", 0.8328, 0.1693, 0.5795], ["C", 0.1669, 0.6651, 0.5652], ["C", 0.3372, 0.0016, 0.5654], ["C", 0.1676, 0.1663, 0.5661], ["C", 0.3339, 0.4989, 0.5646], ["C", 0.498, 0.8312, 0.5673], ["C", 0.5013, 0.3333, 0.5653], ["C", 0.6681, 0.6688, 0.5666], ["C", 0.832, 0.0012, 0.566], ["C", 0.6684, 0.1693, 0.5655], ["C", 0.8347, 0.5038, 0.5659], ["C", 0.0042, 0.8373, 0.5677], ["C", 0.9991, 0.3329, 0.5651], ["Si", 0.1666, 0.6665, 0.5259], ["Si", 0.3341, 0.0004, 0.526], ["Si", 0.1669, 0.1669, 0.5261], ["Si", 0.3332, 0.4996, 0.5255], ["Si", 0.4996, 0.8327, 0.5266], ["Si", 0.5005, 0.3333, 0.5261], ["Si", 0.6672, 0.6672, 0.5267], ["Si", 0.8328, 0.9997, 0.5262], ["Si", 0.6668, 0.1673, 0.5261], ["Si", 0.8331, 0.501, 0.5264], ["Si", 0.0005, 0.8338, 0.5271], ["Si", 0.9999, 0.3331, 0.5257], ["C", 0.1667, 0.5, 0.5127], ["C", 0.3333, 0.8333, 0.5127], ["C", 0.1667, 1.0, 0.5127], ["C", 0.3333, 0.3333, 0.5127], ["C", 0.5, 0.6667, 0.5127], ["C", 0.5, 0.1667, 0.5127], ["C", 0.6667, 0.5, 0.5127], ["C", 0.8333, 0.8333, 0.5127], ["C", 0.6667, 1.0, 0.5127], ["C", 0.8333, 0.3333, 0.5127], ["C", 0.0, 0.6667, 0.5127], ["C", 0.0, 0.1667, 0.5127], ["Si", 0.1667, 0.5, 0.4727], ["Si", 0.3333, 0.8333, 0.4727], ["Si", 0.1667, 1.0, 0.4727], ["Si", 0.3333, 0.3333, 0.4727], ["Si", 0.5, 0.6667, 0.4727], ["Si", 0.5, 0.1667, 0.4727], ["Si", 0.6667, 0.5, 0.4727], ["Si", 0.8333, 0.8333, 0.4727], ["Si", 0.6667, 1.0, 0.4727], ["Si", 0.8333, 0.3333, 0.4727], ["Si", 0.0, 0.6667, 0.4727], ["Si", 0.0, 0.1667, 0.4727], ["C", 0.1667, 0.6667, 0.4594], ["C", 0.3333, 0.0, 0.4594], ["C", 0.1667, 0.1667, 0.4594], ["C", 0.3333, 0.5, 0.4594], ["C", 0.5, 0.8333, 0.4594], ["C", 0.5, 0.3333, 0.4594], ["C", 0.6667, 0.6667, 0.4594], ["C", 0.8333, 0.0, 0.4594], ["C", 0.6667, 0.1667, 0.4594], ["C", 0.8333, 0.5, 0.4594], ["C", 0.0, 0.8333, 0.4594], ["C", 0.0, 0.3333, 0.4594], ["Si", 0.1667, 0.6667, 0.4195], ["Si", 0.3333, 0.0, 0.4195], ["Si", 0.1667, 0.1667, 0.4195], ["Si", 0.3333, 0.5, 0.4195], ["Si", 0.5, 0.8333, 0.4195], ["Si", 0.5, 0.3333, 0.4195], ["Si", 0.6667, 0.6667, 0.4195], ["Si", 0.8333, 0.0, 0.4195], ["Si", 0.6667, 0.1667, 0.4195], ["Si", 0.8333, 0.5, 0.4195], ["Si", 0.0, 0.8333, 0.4195], ["Si", 0.0, 0.3333, 0.4195], ["C", 1.0, 0.5, 0.4063], ["C", 0.1667, 0.8333, 0.4063], ["C", 0.0, 0.0, 0.4063], ["C", 0.1667, 0.3333, 0.4063], ["C", 0.3333, 0.6667, 0.4063], ["C", 0.3333, 0.1667, 0.4063], ["C", 0.5, 0.5, 0.4063], ["C", 0.6667, 0.8333, 0.4063], ["C", 0.5, 1.0, 0.4063], ["C", 0.6667, 0.3333, 0.4063], ["C", 0.8333, 0.6667, 0.4063], ["C", 0.8333, 0.1667, 0.4063], ["Si", 1.0, 0.5, 0.3663], ["Si", 0.1667, 0.8333, 0.3663], ["Si", 0.0, 0.0, 0.3663], ["Si", 0.1667, 0.3333, 0.3663], ["Si", 0.3333, 0.6667, 0.3663], ["Si", 0.3333, 0.1667, 0.3663], ["Si", 0.5, 0.5, 0.3663], ["Si", 0.6667, 0.8333, 0.3663], ["Si", 0.5, 1.0, 0.3663], ["Si", 0.6667, 0.3333, 0.3663], ["Si", 0.8333, 0.6667, 0.3663], ["Si", 0.8333, 0.1667, 0.3663], ["C", 0.1667, 0.6667, 0.3529], ["C", 0.3333, 0.0, 0.3529], ["C", 0.1667, 0.1667, 0.3529], ["C", 0.3333, 0.5, 0.3529], ["C", 0.5, 0.8333, 0.3529], ["C", 0.5, 0.3333, 0.3529], ["C", 0.6667, 0.6667, 0.3529], ["C", 0.8333, 0.0, 0.3529], ["C", 0.6667, 0.1667, 0.3529], ["C", 0.8333, 0.5, 0.3529], ["C", 0.0, 0.8333, 0.3529], ["C", 0.0, 0.3333, 0.3529], ["H", 0.1667, 0.6667, 0.3303], ["H", 0.3333, 0.0, 0.3303], ["H", 0.1667, 0.1667, 0.3303], ["H", 0.3333, 0.5, 0.3303], ["H", 0.5, 0.8333, 0.3303], ["H", 0.5, 0.3333, 0.3303], ["H", 0.6667, 0.6667, 0.3303], ["H", 0.8333, 0.0, 0.3303], ["H", 0.6667, 0.1667, 0.3303], ["H", 0.8333, 0.5, 0.3303], ["H", 0.0, 0.8333, 0.3303], ["H", 0.0, 0.3333, 0.3303], ["Si", 0.0072, 0.4985, 0.9971], ["Si", 0.1683, 0.839, 0.9999], ["Si", 0.9917, 0.9943, 0.0004], ["Si", 0.1627, 0.3278, 0.9991], ["Si", 0.3361, 0.6793, 0.9966], ["Si", 0.3269, 0.1642, 0.0001], ["Si", 0.5006, 0.5014, 0.9946], ["Si", 0.6665, 0.8384, 0.0016], ["Si", 0.5003, 0.0186, 0.0004], ["Si", 0.6717, 0.3382, 0.0078], ["Si", 0.839, 0.6677, 0.997], ["Si", 0.8328, 0.167, 0.9987], ["C", 0.1677, 0.6694, 0.0124], ["C", 0.3325, 0.0048, 0.0144], ["C", 0.163, 0.1641, 0.0136], ["C", 0.334, 0.5027, 0.0101], ["C", 0.5003, 0.8443, 0.0125], ["C", 0.4998, 0.3348, 0.0114], ["C", 0.6665, 0.6661, 0.0112], ["C", 0.8317, 0.003, 0.0143], ["C", 0.6709, 0.1715, 0.0147], ["C", 0.8395, 0.5033, 0.0128], ["C", 0.9985, 0.8324, 0.0136], ["C", 0.9994, 0.3314, 0.0128], ["Si", 0.1671, 0.6666, 0.0522], ["Si", 0.3326, 0.0001, 0.0536], ["Si", 0.1656, 0.1658, 0.0531], ["Si", 0.3339, 0.5014, 0.0514], ["Si", 0.499, 0.8349, 0.0526], ["Si", 0.4992, 0.3342, 0.0532], ["Si", 0.6663, 0.6662, 0.0519], ["Si", 0.8336, 0.0009, 0.0534], ["Si", 0.6678, 0.1665, 0.0543], ["Si", 0.836, 0.5018, 0.0534], ["Si", 0.9993, 0.8328, 0.0529], ["Si", 0.0004, 0.3332, 0.0526], ["C", 0.1667, 0.5, 0.0664], ["C", 0.3333, 0.8333, 0.0664], ["C", 0.1667, 1.0, 0.0664], ["C", 0.3333, 0.3333, 0.0664], ["C", 0.5, 0.6667, 0.0664], ["C", 0.5, 0.1667, 0.0664], ["C", 0.6667, 0.5, 0.0664], ["C", 0.8333, 0.8333, 0.0664], ["C", 0.6667, 1.0, 0.0664], ["C", 0.8333, 0.3333, 0.0664], ["C", 0.0, 0.6667, 0.0664], ["C", 0.0, 0.1667, 0.0664], ["Si", 0.1667, 0.5, 0.1064], ["Si", 0.3333, 0.8333, 0.1064], ["Si", 0.1667, 1.0, 0.1064], ["Si", 0.3333, 0.3333, 0.1064], ["Si", 0.5, 0.6667, 0.1064], ["Si", 0.5, 0.1667, 0.1064], ["Si", 0.6667, 0.5, 0.1064], ["Si", 0.8333, 0.8333, 0.1064], ["Si", 0.6667, 1.0, 0.1064], ["Si", 0.8333, 0.3333, 0.1064], ["Si", 0.0, 0.6667, 0.1064], ["Si", 0.0, 0.1667, 0.1064], ["C", 0.1667, 0.6667, 0.1197], ["C", 0.3333, 0.0, 0.1197], ["C", 0.1667, 0.1667, 0.1197], ["C", 0.3333, 0.5, 0.1197], ["C", 0.5, 0.8333, 0.1197], ["C", 0.5, 0.3333, 0.1197], ["C", 0.6667, 0.6667, 0.1197], ["C", 0.8333, 0.0, 0.1197], ["C", 0.6667, 0.1667, 0.1197], ["C", 0.8333, 0.5, 0.1197], ["C", 0.0, 0.8333, 0.1197], ["C", 0.0, 0.3333, 0.1197], ["Si", 0.1667, 0.6667, 0.1596], ["Si", 0.3333, 0.0, 0.1596], ["Si", 0.1667, 0.1667, 0.1596], ["Si", 0.3333, 0.5, 0.1596], ["Si", 0.5, 0.8333, 0.1596], ["Si", 0.5, 0.3333, 0.1596], ["Si", 0.6667, 0.6667, 0.1596], ["Si", 0.8333, 0.0, 0.1596], ["Si", 0.6667, 0.1667, 0.1596], ["Si", 0.8333, 0.5, 0.1596], ["Si", 0.0, 0.8333, 0.1596], ["Si", 0.0, 0.3333, 0.1596], ["C", 1.0, 0.5, 0.1728], ["C", 0.1667, 0.8333, 0.1728], ["C", 0.0, 0.0, 0.1728], ["C", 0.1667, 0.3333, 0.1728], ["C", 0.3333, 0.6667, 0.1728], ["C", 0.3333, 0.1667, 0.1728], ["C", 0.5, 0.5, 0.1728], ["C", 0.6667, 0.8333, 0.1728], ["C", 0.5, 1.0, 0.1728], ["C", 0.6667, 0.3333, 0.1728], ["C", 0.8333, 0.6667, 0.1728], ["C", 0.8333, 0.1667, 0.1728], ["Si", 1.0, 0.5, 0.2128], ["Si", 0.1667, 0.8333, 0.2128], ["Si", 0.0, 0.0, 0.2128], ["Si", 0.1667, 0.3333, 0.2128], ["Si", 0.3333, 0.6667, 0.2128], ["Si", 0.3333, 0.1667, 0.2128], ["Si", 0.5, 0.5, 0.2128], ["Si", 0.6667, 0.8333, 0.2128], ["Si", 0.5, 1.0, 0.2128], ["Si", 0.6667, 0.3333, 0.2128], ["Si", 0.8333, 0.6667, 0.2128], ["Si", 0.8333, 0.1667, 0.2128], ["C", 0.1667, 0.6667, 0.2262], ["C", 0.3333, 0.0, 0.2262], ["C", 0.1667, 0.1667, 0.2262], ["C", 0.3333, 0.5, 0.2262], ["C", 0.5, 0.8333, 0.2262], ["C", 0.5, 0.3333, 0.2262], ["C", 0.6667, 0.6667, 0.2262], ["C", 0.8333, 0.0, 0.2262], ["C", 0.6667, 0.1667, 0.2262], ["C", 0.8333, 0.5, 0.2262], ["C", 0.0, 0.8333, 0.2262], ["C", 0.0, 0.3333, 0.2262], ["H", 0.1667, 0.6667, 0.2488], ["H", 0.3333, 0.0, 0.2488], ["H", 0.1667, 0.1667, 0.2488], ["H", 0.3333, 0.5, 0.2488], ["H", 0.5, 0.8333, 0.2488], ["H", 0.5, 0.3333, 0.2488], ["H", 0.6667, 0.6667, 0.2488], ["H", 0.8333, 0.0, 0.2488], ["H", 0.6667, 0.1667, 0.2488], ["H", 0.8333, 0.5, 0.2488], ["H", 0.0, 0.8333, 0.2488], ["H", 0.0, 0.3333, 0.2488], ["Y", 0.6601, 0.2719, 0.7757], ["Y", 0.3858, 0.3277, 0.8181], ["Y", 0.4949, 0.8001, 0.8781], ["O", 0.3498, 0.2074, 0.906], ["Y", 0.024, 0.9804, 0.8171], ["O", 0.992, 0.0163, 0.6148], ["O", 0.6149, 0.294, 0.7301], ["O", 0.3044, 0.2826, 0.7298], ["N", 0.0032, 0.5451, 0.6691], ["Y", 0.0431, 0.6927, 0.9387], ["N", 0.1558, 0.9032, 0.7905], ["O", 0.098, 0.9044, 0.9098], ["N", 0.4822, 0.4905, 0.6145], ["O", 0.6716, 0.1848, 0.8234], ["Y", 0.1357, 0.5519, 0.8702], ["Y", 0.2963, 0.5019, 0.9408], ["O", 0.9977, 0.4902, 0.6124], ["Y", 0.5252, 0.1817, 0.6434], ["O", 0.921, 0.3071, 0.7266], ["N", 0.0396, 0.8931, 0.683], ["O", 0.8344, 0.1723, 0.6136], ["Y", 0.0061, 0.6497, 0.8058], ["O", 0.691, 0.0924, 0.7616], ["Y", 0.1534, 0.7523, 0.6986], ["Y", 0.5631, 0.0711, 0.7177], ["O", 0.441, 0.9419, 0.9012], ["O", 0.6679, 0.8481, 0.9674], ["O", 0.6314, 0.8179, 0.9108], ["O", 0.8851, 0.7549, 0.8224], ["Sc", 0.2958, 0.7991, 0.761], ["O", 0.6989, 0.4995, 0.6734], ["Y", 0.7212, 0.3431, 0.8611], ["O", 0.4051, 0.5186, 0.6709], ["O", 0.1544, 0.3058, 0.9646], ["O", 0.6638, 0.1774, 0.6784], ["Y", 0.3649, 0.6788, 0.8154], ["Sc", 0.056, 0.4959, 0.7492], ["N", 0.9869, 0.0252, 0.7338], ["O", 0.0939, 0.2674, 0.9085], ["N", 0.1766, 0.6129, 0.7877], ["O", 0.8118, 0.1606, 0.9646], ["Y", 0.9149, 0.3194, 0.9312], ["Sc", 0.3647, 0.8221, 0.6328], ["N", 0.0144, 0.4905, 0.9617], ["Y", 0.5206, 0.2736, 0.9394], ["O", 0.8822, 0.4359, 0.7827], ["Y", 0.6952, 0.7033, 0.9416], ["Y", 0.8282, 0.0382, 0.646], ["O", 0.9445, 0.4709, 0.8411], ["O", 0.8995, 0.0969, 0.802], ["O", 0.3662, 0.2212, 0.6719], ["Y", 0.2561, 0.3156, 0.8794], ["Y", 0.3056, 0.3217, 0.6376], ["O", 0.6745, 0.8454, 0.6156], ["Y", 0.3473, 0.4905, 0.7538], ["Sc", 0.8387, 0.5037, 0.6369], ["N", 0.5009, 0.4885, 0.9572], ["Y", 0.6334, 0.6511, 0.6437], ["N", 0.8378, 0.676, 0.618], ["Y", 0.8388, 0.8128, 0.7099], ["Sc", 0.9196, 0.1537, 0.7523], ["O", 0.0735, 0.2374, 0.661], ["Y", 0.1381, 0.1343, 0.6948], ["Y", 0.5036, 0.3995, 0.7023], ["O", 0.3342, 0.5535, 0.8905], ["O", 0.1811, 0.8625, 0.9664], ["Y", 0.1343, 0.0975, 0.9378], ["N", 0.3506, 0.7024, 0.9607], ["O", 0.4431, 0.8984, 0.7944], ["O", 0.972, 0.9827, 0.9666], ["N", 0.3255, 0.9554, 0.7301], ["N", 0.6739, 0.3396, 0.6156], ["Y", 0.0395, 0.8638, 0.6365], ["O", 0.1947, 0.3971, 0.8392], ["O", 0.2716, 0.7704, 0.8512], ["Y", 0.2775, 0.9862, 0.8841], ["O", 0.3359, 0.1624, 0.6135], ["O", 0.3122, 0.6366, 0.6138], ["O", 0.3528, 0.7888, 0.674], ["O", 0.5145, 0.0726, 0.9669], ["Y", 0.0105, 0.344, 0.8097], ["Y", 0.6563, 0.6555, 0.8267], ["N", 0.4611, 0.541, 0.7973], ["N", 0.2795, 0.6399, 0.7307], ["O", 0.3237, 0.1683, 0.9655], ["O", 0.9737, 0.6083, 0.7282], ["N", 0.8481, 0.6562, 0.9616], ["N", 0.6025, 0.8277, 0.8346], ["O", 0.0071, 0.527, 0.9038], ["O", 0.1022, 0.3337, 0.7685], ["O", 0.6953, 0.2974, 0.9066], ["O", 0.5824, 0.43, 0.8448], ["Sc", 0.3353, 0.0019, 0.8136], ["O", 0.5114, 0.009, 0.6141], ["Y", 0.2329, 0.0693, 0.7531], ["Y", 0.1236, 0.4723, 0.6465], ["Y", 0.5297, 0.9075, 0.9426], ["N", 0.2013, 0.8344, 0.6155], ["O", 0.4212, 0.1898, 0.7883], ["Y", 0.8299, 0.4118, 0.7002], ["Sc", 0.6672, 0.0051, 0.8076], ["Sc", 0.4593, 0.6907, 0.6964], ["N", 0.6853, 0.8366, 0.6799], ["O", 0.5416, 0.5972, 0.7247], ["N", 0.2423, 0.1005, 0.842]]}, "structure_after_r2scan": {"lattice_angstrom": [[9.228, 5.328, 0.0], [-9.228, 5.328, 0.0], [0.0, 0.0, 47.322]], "sites_fractional": [["Si", 0.0009, 0.4999, 0.5789], ["Si", 0.1717, 0.8316, 0.5812], ["Si", 0.001, 0.0047, 0.5804], ["Si", 0.1674, 0.3339, 0.5701], ["Si", 0.329, 0.6604, 0.5787], ["Si", 0.3402, 0.164, 0.5783], ["Si", 0.4927, 0.4885, 0.5795], ["Si", 0.6652, 0.8306, 0.5814], ["Si", 0.5049, 0.002, 0.58], ["Si", 0.6689, 0.3324, 0.5794], ["Si", 0.8302, 0.665, 0.582], ["Si", 0.8326, 0.1642, 0.58], ["C", 0.1664, 0.6648, 0.5656], ["C", 0.3362, 0.9972, 0.5659], ["C", 0.1701, 0.1668, 0.5659], ["C", 0.3337, 0.5, 0.5641], ["C", 0.4991, 0.831, 0.5674], ["C", 0.5015, 0.3302, 0.5648], ["C", 0.663, 0.6632, 0.5675], ["C", 0.8322, 0.9972, 0.5668], ["C", 0.6688, 0.1651, 0.5657], ["C", 0.8354, 0.5018, 0.5662], ["C", 0.0016, 0.8349, 0.5683], ["C", 0.9986, 0.3311, 0.5655], ["Si", 0.1663, 0.6671, 0.5261], ["Si", 0.3346, 0.9994, 0.5262], ["Si", 0.1674, 0.1661, 0.525], ["Si", 0.3341, 0.5011, 0.5245], ["Si", 0.5, 0.8334, 0.5266], ["Si", 0.5012, 0.3329, 0.5258], ["Si", 0.6665, 0.666, 0.527], ["Si", 0.832, 0.9982, 0.5266], ["Si", 0.6663, 0.1657, 0.5262], ["Si", 0.8337, 0.5013, 0.5265], ["Si", 0.9996, 0.8329, 0.5273], ["Si", 0.9987, 0.333, 0.525], ["C", 0.1667, 0.5, 0.5127], ["C", 0.3333, 0.8333, 0.5127], ["C", 0.1667, 1.0, 0.5127], ["C", 0.3333, 0.3333, 0.5127], ["C", 0.5, 0.6667, 0.5127], ["C", 0.5, 0.1667, 0.5127], ["C", 0.6667, 0.5, 0.5127], ["C", 0.8333, 0.8333, 0.5127], ["C", 0.6667, 1.0, 0.5127], ["C", 0.8333, 0.3333, 0.5127], ["C", 0.0, 0.6667, 0.5127], ["C", 0.0, 0.1667, 0.5127], ["Si", 0.1667, 0.5, 0.4727], ["Si", 0.3333, 0.8333, 0.4727], ["Si", 0.1667, 1.0, 0.4727], ["Si", 0.3333, 0.3333, 0.4727], ["Si", 0.5, 0.6667, 0.4727], ["Si", 0.5, 0.1667, 0.4727], ["Si", 0.6667, 0.5, 0.4727], ["Si", 0.8333, 0.8333, 0.4727], ["Si", 0.6667, 1.0, 0.4727], ["Si", 0.8333, 0.3333, 0.4727], ["Si", 0.0, 0.6667, 0.4727], ["Si", 0.0, 0.1667, 0.4727], ["C", 0.1667, 0.6667, 0.4594], ["C", 0.3333, 0.0, 0.4594], ["C", 0.1667, 0.1667, 0.4594], ["C", 0.3333, 0.5, 0.4594], ["C", 0.5, 0.8333, 0.4594], ["C", 0.5, 0.3333, 0.4594], ["C", 0.6667, 0.6667, 0.4594], ["C", 0.8333, 0.0, 0.4594], ["C", 0.6667, 0.1667, 0.4594], ["C", 0.8333, 0.5, 0.4594], ["C", 0.0, 0.8333, 0.4594], ["C", 0.0, 0.3333, 0.4594], ["Si", 0.1667, 0.6667, 0.4195], ["Si", 0.3333, 0.0, 0.4195], ["Si", 0.1667, 0.1667, 0.4195], ["Si", 0.3333, 0.5, 0.4195], ["Si", 0.5, 0.8333, 0.4195], ["Si", 0.5, 0.3333, 0.4195], ["Si", 0.6667, 0.6667, 0.4195], ["Si", 0.8333, 0.0, 0.4195], ["Si", 0.6667, 0.1667, 0.4195], ["Si", 0.8333, 0.5, 0.4195], ["Si", 0.0, 0.8333, 0.4195], ["Si", 0.0, 0.3333, 0.4195], ["C", 1.0, 0.5, 0.4063], ["C", 0.1667, 0.8333, 0.4063], ["C", 0.0, 0.0, 0.4063], ["C", 0.1667, 0.3333, 0.4063], ["C", 0.3333, 0.6667, 0.4063], ["C", 0.3333, 0.1667, 0.4063], ["C", 0.5, 0.5, 0.4063], ["C", 0.6667, 0.8333, 0.4063], ["C", 0.5, 1.0, 0.4063], ["C", 0.6667, 0.3333, 0.4063], ["C", 0.8333, 0.6667, 0.4063], ["C", 0.8333, 0.1667, 0.4063], ["Si", 1.0, 0.5, 0.3663], ["Si", 0.1667, 0.8333, 0.3663], ["Si", 0.0, 0.0, 0.3663], ["Si", 0.1667, 0.3333, 0.3663], ["Si", 0.3333, 0.6667, 0.3663], ["Si", 0.3333, 0.1667, 0.3663], ["Si", 0.5, 0.5, 0.3663], ["Si", 0.6667, 0.8333, 0.3663], ["Si", 0.5, 1.0, 0.3663], ["Si", 0.6667, 0.3333, 0.3663], ["Si", 0.8333, 0.6667, 0.3663], ["Si", 0.8333, 0.1667, 0.3663], ["C", 0.1667, 0.6667, 0.3529], ["C", 0.3333, 0.0, 0.3529], ["C", 0.1667, 0.1667, 0.3529], ["C", 0.3333, 0.5, 0.3529], ["C", 0.5, 0.8333, 0.3529], ["C", 0.5, 0.3333, 0.3529], ["C", 0.6667, 0.6667, 0.3529], ["C", 0.8333, 0.0, 0.3529], ["C", 0.6667, 0.1667, 0.3529], ["C", 0.8333, 0.5, 0.3529], ["C", 0.0, 0.8333, 0.3529], ["C", 0.0, 0.3333, 0.3529], ["H", 0.1667, 0.6667, 0.3303], ["H", 0.3333, 0.0, 0.3303], ["H", 0.1667, 0.1667, 0.3303], ["H", 0.3333, 0.5, 0.3303], ["H", 0.5, 0.8333, 0.3303], ["H", 0.5, 0.3333, 0.3303], ["H", 0.6667, 0.6667, 0.3303], ["H", 0.8333, 0.0, 0.3303], ["H", 0.6667, 0.1667, 0.3303], ["H", 0.8333, 0.5, 0.3303], ["H", 0.0, 0.8333, 0.3303], ["H", 0.0, 0.3333, 0.3303], ["Si", 0.9984, 0.4931, 0.9992], ["Si", 0.1663, 0.8397, 0.9994], ["Si", 0.9928, 0.9985, 0.0006], ["Si", 0.163, 0.3318, 0.9994], ["Si", 0.3319, 0.6733, 0.9963], ["Si", 0.327, 0.1652, 1.0], ["Si", 0.5028, 0.4991, 0.9958], ["Si", 0.667, 0.8358, 0.0012], ["Si", 0.4988, 0.0151, 0.9999], ["Si", 0.6707, 0.3381, 0.0082], ["Si", 0.8423, 0.6685, 0.9979], ["Si", 0.8288, 0.1629, 0.0001], ["C", 0.1651, 0.6686, 0.0119], ["C", 0.3317, 0.0038, 0.0138], ["C", 0.164, 0.1672, 0.0132], ["C", 0.335, 0.5027, 0.0104], ["C", 0.4989, 0.8412, 0.0116], ["C", 0.4987, 0.3333, 0.012], ["C", 0.6676, 0.6654, 0.0115], ["C", 0.83, 0.0001, 0.0146], ["C", 0.6674, 0.17, 0.0146], ["C", 0.8365, 0.5029, 0.0141], ["C", 0.0, 0.8358, 0.0136], ["C", 0.9976, 0.3286, 0.0137], ["Si", 0.1669, 0.6669, 0.0521], ["Si", 0.3322, 0.9997, 0.0533], ["Si", 0.1656, 0.1661, 0.053], ["Si", 0.334, 0.5014, 0.0516], ["Si", 0.4987, 0.8346, 0.0523], ["Si", 0.4991, 0.3335, 0.0536], ["Si", 0.6668, 0.6662, 0.0521], ["Si", 0.8334, 0.0002, 0.0536], ["Si", 0.6672, 0.1665, 0.0544], ["Si", 0.8349, 0.5014, 0.054], ["Si", 0.9996, 0.8335, 0.0529], ["Si", 0.0001, 0.3321, 0.053], ["C", 0.1667, 0.5, 0.0664], ["C", 0.3333, 0.8333, 0.0664], ["C", 0.1667, 1.0, 0.0664], ["C", 0.3333, 0.3333, 0.0664], ["C", 0.5, 0.6667, 0.0664], ["C", 0.5, 0.1667, 0.0664], ["C", 0.6667, 0.5, 0.0664], ["C", 0.8333, 0.8333, 0.0664], ["C", 0.6667, 1.0, 0.0664], ["C", 0.8333, 0.3333, 0.0664], ["C", 0.0, 0.6667, 0.0664], ["C", 0.0, 0.1667, 0.0664], ["Si", 0.1667, 0.5, 0.1064], ["Si", 0.3333, 0.8333, 0.1064], ["Si", 0.1667, 1.0, 0.1064], ["Si", 0.3333, 0.3333, 0.1064], ["Si", 0.5, 0.6667, 0.1064], ["Si", 0.5, 0.1667, 0.1064], ["Si", 0.6667, 0.5, 0.1064], ["Si", 0.8333, 0.8333, 0.1064], ["Si", 0.6667, 1.0, 0.1064], ["Si", 0.8333, 0.3333, 0.1064], ["Si", 0.0, 0.6667, 0.1064], ["Si", 0.0, 0.1667, 0.1064], ["C", 0.1667, 0.6667, 0.1197], ["C", 0.3333, 0.0, 0.1197], ["C", 0.1667, 0.1667, 0.1197], ["C", 0.3333, 0.5, 0.1197], ["C", 0.5, 0.8333, 0.1197], ["C", 0.5, 0.3333, 0.1197], ["C", 0.6667, 0.6667, 0.1197], ["C", 0.8333, 0.0, 0.1197], ["C", 0.6667, 0.1667, 0.1197], ["C", 0.8333, 0.5, 0.1197], ["C", 0.0, 0.8333, 0.1197], ["C", 0.0, 0.3333, 0.1197], ["Si", 0.1667, 0.6667, 0.1596], ["Si", 0.3333, 0.0, 0.1596], ["Si", 0.1667, 0.1667, 0.1596], ["Si", 0.3333, 0.5, 0.1596], ["Si", 0.5, 0.8333, 0.1596], ["Si", 0.5, 0.3333, 0.1596], ["Si", 0.6667, 0.6667, 0.1596], ["Si", 0.8333, 0.0, 0.1596], ["Si", 0.6667, 0.1667, 0.1596], ["Si", 0.8333, 0.5, 0.1596], ["Si", 0.0, 0.8333, 0.1596], ["Si", 0.0, 0.3333, 0.1596], ["C", 1.0, 0.5, 0.1728], ["C", 0.1667, 0.8333, 0.1728], ["C", 0.0, 0.0, 0.1728], ["C", 0.1667, 0.3333, 0.1728], ["C", 0.3333, 0.6667, 0.1728], ["C", 0.3333, 0.1667, 0.1728], ["C", 0.5, 0.5, 0.1728], ["C", 0.6667, 0.8333, 0.1728], ["C", 0.5, 1.0, 0.1728], ["C", 0.6667, 0.3333, 0.1728], ["C", 0.8333, 0.6667, 0.1728], ["C", 0.8333, 0.1667, 0.1728], ["Si", 1.0, 0.5, 0.2128], ["Si", 0.1667, 0.8333, 0.2128], ["Si", 0.0, 0.0, 0.2128], ["Si", 0.1667, 0.3333, 0.2128], ["Si", 0.3333, 0.6667, 0.2128], ["Si", 0.3333, 0.1667, 0.2128], ["Si", 0.5, 0.5, 0.2128], ["Si", 0.6667, 0.8333, 0.2128], ["Si", 0.5, 1.0, 0.2128], ["Si", 0.6667, 0.3333, 0.2128], ["Si", 0.8333, 0.6667, 0.2128], ["Si", 0.8333, 0.1667, 0.2128], ["C", 0.1667, 0.6667, 0.2262], ["C", 0.3333, 0.0, 0.2262], ["C", 0.1667, 0.1667, 0.2262], ["C", 0.3333, 0.5, 0.2262], ["C", 0.5, 0.8333, 0.2262], ["C", 0.5, 0.3333, 0.2262], ["C", 0.6667, 0.6667, 0.2262], ["C", 0.8333, 0.0, 0.2262], ["C", 0.6667, 0.1667, 0.2262], ["C", 0.8333, 0.5, 0.2262], ["C", 0.0, 0.8333, 0.2262], ["C", 0.0, 0.3333, 0.2262], ["H", 0.1667, 0.6667, 0.2488], ["H", 0.3333, 0.0, 0.2488], ["H", 0.1667, 0.1667, 0.2488], ["H", 0.3333, 0.5, 0.2488], ["H", 0.5, 0.8333, 0.2488], ["H", 0.5, 0.3333, 0.2488], ["H", 0.6667, 0.6667, 0.2488], ["H", 0.8333, 0.0, 0.2488], ["H", 0.6667, 0.1667, 0.2488], ["H", 0.8333, 0.5, 0.2488], ["H", 0.0, 0.8333, 0.2488], ["H", 0.0, 0.3333, 0.2488], ["Y", 0.635, 0.2327, 0.7714], ["Y", 0.3585, 0.3002, 0.8161], ["Y", 0.4752, 0.7606, 0.8777], ["O", 0.3367, 0.158, 0.905], ["Y", 0.014, 0.9484, 0.8109], ["O", 0.0205, 0.0341, 0.6147], ["O", 0.5972, 0.2553, 0.7263], ["O", 0.2833, 0.2515, 0.728], ["N", 0.9772, 0.5263, 0.6703], ["Y", 0.0486, 0.6635, 0.9402], ["N", 0.15, 0.8709, 0.7863], ["O", 0.0928, 0.8545, 0.9072], ["N", 0.4495, 0.4614, 0.614], ["O", 0.6029, 0.1264, 0.8209], ["Y", 0.1178, 0.5014, 0.8702], ["Y", 0.3249, 0.5002, 0.9392], ["O", 0.0015, 0.4876, 0.6132], ["Y", 0.5179, 0.1919, 0.6431], ["O", 0.9023, 0.2673, 0.7254], ["N", 0.0041, 0.8712, 0.6844], ["O", 0.8399, 0.167, 0.6139], ["Y", 0.9782, 0.6063, 0.8031], ["O", 0.6677, 0.0516, 0.7599], ["Y", 0.1172, 0.723, 0.6984], ["Y", 0.5607, 0.021, 0.7148], ["O", 0.4403, 0.9171, 0.8999], ["O", 0.6688, 0.838, 0.9668], ["O", 0.5979, 0.7665, 0.9121], ["O", 0.8665, 0.726, 0.8167], ["Sc", 0.2734, 0.7633, 0.7602], ["O", 0.6612, 0.4315, 0.6696], ["Y", 0.6851, 0.3044, 0.8569], ["O", 0.3998, 0.499, 0.6708], ["O", 0.1564, 0.3248, 0.9644], ["O", 0.6532, 0.1375, 0.6738], ["Y", 0.3436, 0.6469, 0.8152], ["Sc", 0.0419, 0.4571, 0.7477], ["N", 0.967, 0.9939, 0.7371], ["O", 0.0913, 0.211, 0.909], ["N", 0.152, 0.5733, 0.7876], ["O", 0.8009, 0.1449, 0.9661], ["Y", 0.9621, 0.2961, 0.9386], ["Sc", 0.35, 0.8159, 0.6337], ["N", 0.988, 0.4698, 0.9646], ["Y", 0.5165, 0.2466, 0.9374], ["O", 0.8561, 0.3877, 0.7821], ["Y", 0.7021, 0.6905, 0.9424], ["Y", 0.7489, 0.0268, 0.6483], ["O", 0.9224, 0.4306, 0.8406], ["O", 0.8764, 0.0685, 0.8013], ["O", 0.3272, 0.1935, 0.6708], ["Y", 0.2481, 0.2713, 0.8796], ["Y", 0.2633, 0.2804, 0.6362], ["O", 0.6616, 0.8325, 0.617], ["Y", 0.3351, 0.4578, 0.7529], ["Sc", 0.8326, 0.4914, 0.636], ["N", 0.5097, 0.4843, 0.9586], ["Y", 0.6018, 0.6194, 0.6408], ["N", 0.8227, 0.665, 0.6186], ["Y", 0.8042, 0.801, 0.7118], ["Sc", 0.8981, 0.1204, 0.7543], ["O", 0.0742, 0.253, 0.6629], ["Y", 0.1044, 0.1229, 0.6957], ["Y", 0.4806, 0.3693, 0.7003], ["O", 0.3245, 0.5112, 0.8888], ["O", 0.1744, 0.863, 0.9652], ["Y", 0.1369, 0.0372, 0.9375], ["N", 0.3403, 0.6873, 0.9598], ["O", 0.4209, 0.8573, 0.7925], ["O", 0.9778, 0.9973, 0.9666], ["N", 0.3206, 0.9171, 0.7277], ["N", 0.6714, 0.3304, 0.6145], ["Y", 0.0186, 0.8567, 0.6371], ["O", 0.1792, 0.3536, 0.8383], ["O", 0.2587, 0.7217, 0.8537], ["Y", 0.2698, 0.9434, 0.8808], ["O", 0.3372, 0.1543, 0.6127], ["O", 0.3165, 0.6418, 0.6134], ["O", 0.2932, 0.7138, 0.6711], ["O", 0.5098, 0.0599, 0.9656], ["Y", 0.9998, 0.3145, 0.8088], ["Y", 0.6378, 0.6266, 0.8242], ["N", 0.4433, 0.5158, 0.7961], ["N", 0.2598, 0.5979, 0.7308], ["O", 0.3239, 0.1685, 0.9653], ["O", 0.9565, 0.5707, 0.7294], ["N", 0.8634, 0.6614, 0.9627], ["N", 0.5817, 0.795, 0.8339], ["O", 0.0299, 0.4881, 0.9082], ["O", 0.0909, 0.2988, 0.7682], ["O", 0.6552, 0.2847, 0.8999], ["O", 0.5575, 0.4024, 0.8415], ["Sc", 0.3361, 0.9895, 0.8098], ["O", 0.5122, 0.0032, 0.616], ["Y", 0.2238, 0.0344, 0.749], ["Y", 0.1307, 0.4872, 0.6502], ["Y", 0.5255, 0.8895, 0.9423], ["N", 0.1875, 0.828, 0.6172], ["O", 0.3995, 0.168, 0.7839], ["Y", 0.8091, 0.3754, 0.6996], ["Sc", 0.6396, 0.9671, 0.8063], ["Sc", 0.4295, 0.66, 0.6976], ["N", 0.6419, 0.8485, 0.6884], ["O", 0.5329, 0.5702, 0.7238], ["N", 0.2294, 0.0635, 0.8386]]}, "definitions": "The barrier for holes is the channel's valence edge less the insulator's, and that for electrons is the insulator's conduction edge less the channel's. By our own rule, the glass's valence edge passes over one filled level for every 20 anions, which in oxides usually puts it 0.2 to 0.7 eV under the highest, and with nitrogen can put it further. Its conduction edge passes over up to as many empty levels that are spread over fewer than ten atoms.", "run_times": ["r²SCAN and HSE06 on the channel's crystal (8 atoms): 8 s on 16 vCPUs (Intel Xeon).", "melt, quench and vibrations of the glass with PET-MAD, 6 runs (104 atoms): 663 to 1,874 s each on 4 vCPUs (AMD EPYC, Intel Xeon).", "r²SCAN relaxation of the glass in the DFT code, 6 runs (104 atoms): 215 to 1,528 s each on 16 vCPUs (Intel Xeon).", "levels of the glass in the DFT code, once with HSE06 and twice with dielectric-dependent PBE0, 6 runs (104 atoms): 352 to 509 s each on 16 vCPUs (Intel Xeon).", "melt and quench of the insulator on the channel with PET-MAD, 10 runs (273 atoms): 1,063 to 1,274 s each on 16 vCPUs (AMD EPYC, Intel Xeon).", "r²SCAN relaxation of the stack in the DFT code, 10 runs (369 atoms): 383 to 581 s each on 16 vCPUs (Intel Xeon)."]}